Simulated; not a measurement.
{"formula": "AgSn(SO4)2", "space_group": "R-3", "property": "relaxed structure and formation energy", "method": {"name": "r²SCAN", "program": "dft", "known_error": "On oxides and halides in our tests, it missed measured formation enthalpies by 0.07 eV per atom and volumes by 1% on average. Its competing phases and elements may have used any of our builds. Put on one zero, their energies agreed within 0.13 meV per atom in nine of ten, but about one magnetic run in fifty ended in another state."}, "notes": ["A learned potential took the relaxation's first steps, and DFT finished it. No distortion of lower symmetry was looked for, except any that an order of spins or orbitals brings, so the crystal may be unstable against one.", "The values with spin–orbit coupling rest on a further run, with no atom moved and the spins started along c. All the others leave it out.", "The hull is built from a list of measured and predicted phases of these elements, in the same method. Most of those were relaxed by a learned potential and then loosely by DFT, which in a few left the potential's cell as it was.", "In our tests the cohesive energies of 22 transition metals missed by 0.4 eV per atom on average, and a compound carries its elements' errors in proportion.", "A label such as O1 counts that element's sites, in the structure's order.", "Our list of phases has no other structure of this formula, so none was compared.", "Its gap is called direct or indirect in the zone of the magnetic cell, which is twice as large as the crystal's primitive cell and folds its bands.", "r²SCAN can choose the wrong magnetic order, or give one to a crystal that really has none."], "caution": "Some of these results are doubtful; see the notes after them.", "structure": {"cell": {"a": 4.923, "c": 21.672}, "sites": [["Ag", "3a", 0, 0, 0], ["Sn", "3b", 0, 0, 0.5], ["S", "6c", 0, 0, 0.2529], ["O", "6c", 0, 0, 0.3197], ["O", "18f", 0.0093, 0.2897, 0.7714]], "relaxed_in": "r²SCAN", "before_relaxation": {"source": "a calculated one from the Alexandria database", "space_group": "R-3", "cell": {"a": 4.993, "c": 22.914}, "sites": [["Ag", "3a", 0, 0, 0], ["Sn", "3b", 0, 0, 0.5], ["S", "6c", 0, 0, 0.2498], ["O", "6c", 0, 0, 0.3136], ["O", "18f", 0.0032, 0.2853, 0.773]]}}, "values": {"formation_energy_eV_per_atom": -1.231, "energy_above_hull_meV_per_atom": 108, "cohesive_energy_eV_per_atom": 4.13, "band_gap_eV": 0.35, "gap_is_direct": false, "least_direct_gap_eV": 0.64, "density_g_per_cm3": 4.59, "volume_Å3_per_atom": 12.63, "magnetic_order": "antiferromagnetic", "kind_of_order_is_decided_in_this_method": true, "net_moment_μB_per_formula_unit": 0.0, "formation_energy_with_spin_orbit_eV_per_atom": -1.227, "band_gap_with_spin_orbit_eV": 0.35, "dimensions_of_bonding": 3, "is_polar": false, "nearest_neighbours_Å": {"S–O": 1.45, "Sn–O": 2.25, "Ag–O": 2.86}, "neighbours": {"Ag": "12 O at 2.86 Å [AgO₁₂ cuboctahedron]", "Sn": "6 O at 2.25 Å [SnO₆ octahedron]", "S": "4 O (1 at 1.45 and 3 at 1.50 Å)", "O1": "1 S at 1.45 Å and 3 Ag at 2.86 Å", "O2": "1 S at 1.50 Å, 1 Sn at 2.25 Å (S–O–Sn 129°) and 1 Ag at 2.86 Å"}, "lowest_mixture_of_other_formulas": [{"formula": "Sn(SO4)2", "space_group": "Pbca", "share_of_atoms": 0.75, "formation_energy_eV_per_atom": -1.45, "structure_is_from": "the Materials Project"}, {"formula": "Ag3SO4", "space_group": "Fm-3m", "share_of_atoms": 0.182, "formation_energy_eV_per_atom": -0.901, "structure_is_from": "our own calculations"}, {"formula": "SnO2", "space_group": "P4_2/mnm", "share_of_atoms": 0.045, "formation_energy_eV_per_atom": -1.869, "structure_is_from": "the Materials Project"}, {"formula": "Ag2S", "space_group": "Cmcm", "share_of_atoms": 0.023, "formation_energy_eV_per_atom": -0.125, "structure_is_from": "the Materials Project"}], "energy_above_that_mixture_meV_per_atom": 108}, "notes_on_the_results": {"notes": ["Through its 12 O, Ag shares edges with 6 Ag and 6 S, and corners with 6 Sn. Through its 6 O, Sn shares corners with 6 Ag and 6 S. Through its 4 O, S shares edges with 3 Ag, and corners with 3 Sn.", "The formation energy is relative to fcc Ag, grey Sn, orthorhombic S₈ and O₂ molecules.", "In r²SCAN, a gap as narrow as this crystal's is often half the real one, or less."]}, "run_times": {"relaxation_and_ground_state": ["The learned potential PET-MAD, first guess at the structure, which DFT may not use (12 atoms): 12 s on 4 vCPUs (AMD EPYC).", "r²SCAN single point, 4 runs (12 atoms): from 10 s (81 k-points, spin-polarised) to 14 s (200 k-points, spin-polarised, light settings) on 4 vCPUs (AMD EPYC), summing to 48 s.", "r²SCAN single point, 4 runs (spin-polarised): from 8 s (12 atoms, 256 k-points) to 16 s (24 atoms, 100 k-points, light settings) on 16 vCPUs (AMD EPYC), summing to 45 s.", "r²SCAN relaxation, 3 runs (spin-polarised): from 9 s (12 atoms, 256 k-points, 2 steps) to 18 s (24 atoms, 128 k-points, 2 steps) on 16 vCPUs (AMD EPYC), summing to 42 s.", "r²SCAN single point with band energies, 3 runs (24 atoms, spin-polarised): from 11 s (49 k-points, bands at 10 k-points) to 29 s (128 k-points, bands at 55 k-points) on 16 vCPUs (AMD EPYC), summing to 69 s.", "r²SCAN+SOC single point with band energies (24 atoms, 49 k-points, bands at 10 k-points): 28 s on 16 vCPUs (AMD EPYC).", "Together these used 53 vCPU-minutes."]}}